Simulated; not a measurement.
{"formula": "C11H10N2O3", "space_group": "P-1", "property": "Bader charges", "method": {"name": "r²SCAN+rVV10, with Bader's analysis of the density", "program": "our DFT code", "known_error": "In our tests on over 100 crystals, our DFT code's and VASP's mean charges of an element differed by 0.01 e in the median, and by about 0.3 e at most, in perchlorates, where our DFT code's match a calculation with all the electrons."}, "notes": ["Sites are numbered by element in the order of the structure's list, and are given only where an element's atoms differ by 0.05 e or more.", "A Bader charge is not an oxidation state: in a salt it's usually smaller, and in an alloy it also counts how the atoms share the space.", "Our own script averages the atoms' charges, and gives any maximum of the density on a bond between two like atoms of a non-metal or metalloid to those atoms.", "The remaining notes are on the crystal's structure and ground state.", "In a crystal of molecules, the gap in r²SCAN+rVV10 was typically 35 to 45% narrower than by G₀W₀ in our tests."], "values": {"mean_charges_e": {"C": 0.18, "H": 0.09, "O": -0.74, "N": -0.37}, "charges_of_unlike_sites_e": {"C1": 0.68, "C2": 0.16, "C3": -0.02, "C4": -0.02, "C5": 0.0, "C6": 1.05, "C7": -0.06, "C8": 0.01, "C9": 0.01, "C10": 0.23, "C11": -0.02, "H1": 0.05, "H2": 0.08, "H3": 0.12, "H4": 0.1, "H5": 0.07, "H6": 0.13, "H7": 0.05, "H8": 0.11, "H9": 0.11, "H10": 0.12, "O1": -1.21, "O2": -0.5, "O3": -0.51, "N1": -1.08, "N2": 0.34}, "mean_basin_volumes_Å3": {"C": 9.5, "H": 6.0, "O": 16.6, "N": 11.9}}, "structure": {"cell": {"a": 6.661, "b": 6.912, "c": 11.808, "alpha": 75.03, "beta": 75.14, "gamma": 67.34}, "sites": [["C", "2i", 0.0816, 0.0935, 0.1909], ["C", "2i", 0.1126, 0.7096, 0.7954], ["C", "2i", 0.1628, 0.617, 0.6868], ["C", "2i", 0.1756, 0.7485, 0.5745], ["C", "2i", 0.1997, 0.4009, 0.6924], ["C", "2i", 0.1997, 0.5811, 0.9062], ["C", "2i", 0.2052, 0.7018, 0.9939], ["C", "2i", 0.2293, 0.6674, 0.4708], ["C", "2i", 0.2552, 0.318, 0.5895], ["C", "2i", 0.2705, 0.4516, 0.4798], ["C", "2i", 0.3214, 0.0101, 0.1582], ["H", "2i", 0.0388, 0.8039, 0.0266], ["H", "2i", 0.1469, 0.9159, 0.568], ["H", "2i", 0.1865, 0.297, 0.7773], ["H", "2i", 0.2421, 0.768, 0.3844], ["H", "2i", 0.2764, 0.5888, 0.0684], ["H", "2i", 0.2882, 0.1506, 0.5945], ["H", "2i", 0.3023, 0.806, 0.9508], ["H", "2i", 0.3675, 0.091, 0.0682], ["H", "2i", 0.3816, 0.8379, 0.1638], ["H", "2i", 0.3937, 0.0525, 0.2176], ["O", "2i", 0.2633, 0.3866, 0.9255], ["O", "2i", 0.3473, 0.4786, 0.2753], ["O", "2i", 0.3661, 0.1695, 0.3842], ["N", "2i", 0.0918, 0.9493, 0.773], ["N", "2i", 0.3313, 0.3613, 0.3727]], "relaxed_in": "r²SCAN+rVV10", "starting_structure": "a measured one from the Crystallography Open Database"}, "ground_state": {"method": "r²SCAN+rVV10", "program": "our DFT code", "energy_above_hull_meV_per_atom": 397, "magnetic_order": "none"}, "notes_on_the_results": {"notes": ["The remaining notes are on the crystal's structure and ground state.", "Its volume ends 6% smaller than in the measured structure from which it began. The calculation leaves out thermal and zero-point expansion."]}, "run_times": {"this_property": ["Our DFT code, r²SCAN+rVV10 single point with Bader charges (52 atoms, 90 k-points): 42 s on 16 vCPUs (Intel Xeon)."]}}